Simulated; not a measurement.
{"formula": "C17H12F12N12", "space_group": "I-4", "property": "relaxed structure and formation energy", "method": {"name": "r²SCAN+rVV10", "program": "dft", "known_error": "On molecular and organic crystals with hydrogen in our tests, none with a Hubbard U, it put 14 formation energies 0.1 eV per atom below their measured enthalpies, and made volumes 5% too small, on average. Its competing phases and elements may have used any of our builds. Put on one zero, their energies agreed within 0.13 meV per atom in nine of ten, but about one magnetic run in fifty ended in another state."}, "notes": ["The hull is built from a list of measured and predicted phases of these elements, in the same method. Most of those were relaxed by a learned potential and then loosely by DFT, which in a few left the potential's cell as it was.", "The formation energy leaves out zero-point energy, which matters with so much hydrogen.", "The cohesive energy is relative to free atoms, and not to free molecules.", "An organic compound can lie far above the hull and still keep, since its bonds change only over high barriers.", "The groups are judged by their atoms' distances, and leave out bonds to metals.", "A label such as C1 counts that element's sites, in the structure's order.", "The formation energy is relative to graphite, H₂ molecules, N₂ molecules and F₂ molecules.", "Our list of phases has no other structure of this formula, so none was compared.", "In a crystal of molecules, the gap in r²SCAN+rVV10 was typically 35 to 45% narrower than by G₀W₀ in our tests."], "values": {"formation_energy_eV_per_atom": -0.47, "energy_above_hull_meV_per_atom": 316, "cohesive_energy_eV_per_atom": 4.76, "band_gap_eV": 5.21, "gap_is_direct": false, "least_direct_gap_eV": 5.23, "density_g_per_cm3": 1.88, "volume_Å3_per_atom": 10.2, "magnetic_order": "none", "covalent_groups_of_non_metals_per_formula_unit": {"C17H12F12N12": 1}, "dimensions_of_bonding": 0, "is_polar": false, "nearest_neighbours_Å": {"C–H": 1.07, "N–N": 1.3, "C–N": 1.34, "C–F": 1.35, "C–C": 1.37}, "neighbours": {"C1": "4 C at 1.54 Å", "C2": "3 F at 1.35 Å and 1 C at 1.48 Å", "C3": "2 H at 1.09 Å (108° apart), 1 N at 1.45 Å and 1 C at 1.54 Å (N–C–C 115°)", "C4": "1 H at 1.07 Å, 1 N at 1.34 Å and 1 C at 1.37 Å (N–C–C 104°)", "C5": "1 N at 1.35 Å and 2 C at 1.37 and 1.48 Å", "H1, H2 and H3": "1 C at 1.07 to 1.09 Å", "N1": "2 C at 1.34 and 1.45 Å and 1 N at 1.35 Å", "N2": "2 N at 1.30 and 1.35 Å (107° apart)", "N3": "1 N at 1.30 Å and 1 C at 1.35 Å (N–N–C 108°)", "F1, F2 and F3": "1 C at 1.35 Å"}, "lowest_mixture_of_other_formulas": [{"formula": "NH4(HF)3F", "space_group": "R3c", "share_of_atoms": 0.388, "formation_energy_eV_per_atom": -1.365, "structure_is_from": "the Materials Project"}, {"formula": "C", "share_of_atoms": 0.296}, {"formula": "N2", "space_group": "P4_2/mnm", "share_of_atoms": 0.194, "formation_energy_eV_per_atom": -0.047, "structure_is_from": "the Materials Project"}, {"formula": "CF4", "space_group": "C2/c", "share_of_atoms": 0.121, "formation_energy_eV_per_atom": -2.036, "structure_is_from": "the Materials Project"}], "energy_above_that_mixture_meV_per_atom": 316}, "structure": {"cell": {"a": 11.66, "c": 7.951}, "sites": [["C", "2a", 0, 0, 0], ["C", "8g", 0.0293, 0.3036, 0.4546], ["C", "8g", 0.0665, 0.9198, 0.8809], ["C", "8g", 0.0993, 0.7102, 0.9285], ["C", "8g", 0.154, 0.3223, 0.473], ["H", "8g", 0.0091, 0.8859, 0.7852], ["H", "8g", 0.032, 0.1342, 0.1821], ["H", "8g", 0.0341, 0.682, 0.8425], ["N", "8g", 0.1186, 0.8214, 0.9621], ["N", "8g", 0.1664, 0.2045, 0.9249], ["N", "8g", 0.2315, 0.2602, 0.3849], ["F", "8g", -0.007, 0.3199, 0.2954], ["F", "8g", -0.0021, 0.1957, 0.4963], ["F", "8g", 0.03, 0.6239, 0.5534]], "relaxed_in": "r²SCAN+rVV10", "before_relaxation": {"source": "a measured one from the Crystallography Open Database", "space_group": "I-4", "cell": {"a": 11.888, "c": 8.242}, "sites": [["C", "2a", 0, 0, 0], ["C", "8g", 0.038, 0.3039, 0.4598], ["C", "8g", 0.066, 0.9216, 0.8847], ["C", "8g", 0.099, 0.7149, 0.9324], ["C", "8g", 0.1607, 0.3239, 0.4738], ["H", "8g", 0.0145, 0.8944, 0.8005], ["H", "8g", 0.0343, 0.1248, 0.1691], ["H", "8g", 0.0451, 0.6831, 0.8628], ["N", "8g", 0.1183, 0.8247, 0.9627], ["N", "8g", 0.1631, 0.202, 0.9272], ["N", "8g", 0.2362, 0.2626, 0.3883], ["F", "8g", 0, 0.3166, 0.3109], ["F", "8g", 0.0101, 0.1985, 0.5004], ["F", "8g", 0.0192, 0.6281, 0.5583]]}}, "measured": ["Measured at 223 K: a = 11.888 Å and c = 8.242 Å (Garg and Shreeve, Journal of Materials Chemistry, 2011; COD 7205582). The relaxed volume is 7.2% smaller. In the measured cell, the relaxed fractional coordinates put every atom but H within 0.16 Å of its measured place, and every H within 0.22 Å. A measured place of H is often rough, above all where it was found with X-rays, which hardly see H and put it too near the atom that it is bonded to."], "notes_on_the_results": {"notes": ["DFT reaches this structure both by itself and after a learned potential has taken the relaxation's first steps. No distortion of lower symmetry was looked for, except any that an order of spins or orbitals brings, so the crystal may be unstable against one.", "Its volume ends 7% smaller than in the measured structure from which it began. The calculation leaves out thermal and zero-point expansion.", "The strongest bonds, judged by their lengths, form separate C₁₇H₁₂N₁₂F₁₂ groups, and the shortest contact between those is H–F at 2.39 Å. Between atoms other than H it is C–F at 2.93 Å.", "No moments survive from a start with parallel spins.", "The band gap is indirect, from a point near k = (1, 0, 0.26) to the zone-boundary point k = (0.5, 0.5, 0.5). The least direct gap lies at the zone-boundary point k = (0.5, 0, 0.5). Here k is in the reciprocal axes of the conventional cell."]}, "run_times": {"relaxation_and_ground_state": ["The learned potential PET-MAD, first guess at the structure, which DFT may not use (53 atoms): 25 s on 4 vCPUs (AMD EPYC).", "r²SCAN+rVV10 single point, 2 runs (53 atoms, 3×3×3 k-mesh, spin-polarised): 12 to 17 s each on 16 vCPUs (AMD EPYC).", "r²SCAN+rVV10 relaxation, 4 runs (53 atoms): from 16 s (3×3×3 k-mesh, 7 steps) to 36 s (3×3×3 k-mesh, 15 steps) on 16 vCPUs (AMD EPYC), summing to 90 s.", "r²SCAN+rVV10 single point with band energies, 2 runs (53 atoms, 3×3×3 k-mesh): 20 s (bands at 28 k-points) and 39 s (bands at 33 k-points) on 16 vCPUs.", "Together these used 49 vCPU-minutes."]}}